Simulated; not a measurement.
{"formula": "YCuP2", "space_group": "P4/nmm", "property": "Seebeck coefficient against doping and temperature", "of": {"carriers": "electrons"}, "method": {"name": "Boltzmann equation at a constant relaxation time, on r²SCAN's bands with spin–orbit coupling", "program": "The DFT code and BoltzTraP2 26.3.1", "known_error": "In our tests on six undoped semimetals at 300 K, it had the wrong sign in four, and missed the measured coefficients by 9 to 177 μV/K. In later tests with the DFT code on ScAs and WSi₂, whose bands overlap by over 1 eV, it had the right signs, and missed their small coefficients by up to 7 μV/K. Our only test on a doped crystal whose bands overlap by over 0.1 eV in r²SCAN was Cu₃SbSe₄, which is really a semiconductor, and there it missed measured coefficients by up to 340 μV/K."}, "notes": ["Each mass is that of one parabolic band with as many electrons and the same conductivity or Seebeck coefficient. Those are of the electrons alone, and count the undoped crystal's own among them. The Seebeck mass is null where no such band was found.", "While one sign of carrier conducts, the coefficient depends on how the relaxation time changes with energy, and not on its length. The second set of values has scattering in proportion to the density of states, which in doped crystals missed measurements by more, nearly always falling short, and sometimes had the wrong sign. Among undoped semimetals it had the measured sign in CoSi, NbP, NbAs, TaAs and ScAs, but on r²SCAN's bands not in Fe₂VAl.", "Doping only moves the Fermi level in the static crystal's bands, which is crude at 10²¹ per cm³. Phonon drag and polarons are left out, and whether the crystal can be so doped or so heated isn't calculated.", "The remaining notes are on the crystal's structure and ground state.", "A real form can lie above another if it is made at high pressure or temperature. DFT can also misrank two forms, as r²SCAN puts rutile above anatase, and hcp Co above bcc."], "caution": "Some of these results are doubtful; see the notes after them.", "structure": {"origin_choice": 2, "cell": {"a": 3.716, "c": 9.772}, "sites": [["Y", "2c", 0.25, 0.25, 0.2688], ["Cu", "2a", 0.75, 0.25, 0], ["P", "2b", 0.75, 0.25, 0.5], ["P", "2c", 0.25, 0.25, 0.8478]], "relaxed_in": "r²SCAN", "starting_structure": "a measured one from the Crystallography Open Database"}, "values": {"seebeck_coefficient_microvolt_per_K": null}, "ground_state": {"method": "r²SCAN", "program": "dft", "energy_above_hull_meV_per_atom": 29, "magnetic_order": "none"}, "notes_on_the_results": {"notes": ["The interpolation misses further points by about 17 meV, which is more than our check allows. So the figures are only a guide, and aren't counted as this crystal's values.", "The undoped crystal's own electrons and holes change the coefficient by 10 μV/K or more up to 10²¹ per cm³ at 300 K, up to 10²¹ at 600 K and up to 10²¹ at 900 K, and the second set's often at heavier doping and lower temperature too. Those values, of which some even have their sign reversed, hang on the overlap, and on giving electrons and holes the same relaxation time. r²SCAN can close a real gap.", "The bands have an overlap of 1.12 eV, against an overlap of 0.93 eV without spin–orbit coupling. A narrow gap or an overlap can change much with the method, and these results with it.", "Within 0.3 eV of their bottom, the conduction bands have minima at a point near k = (0.46, 0, 0) (4 valleys), at a point near k = (0.43, 0, 0.5) (4 valleys, 0.22 eV higher), at a point near k = (0.28, 0.11, 0.5) (8 valleys, 0.22 eV higher) and at a point near k = (0.29, 0.14, 0) (8 valleys, 0.23 eV higher). Here k is in the reciprocal axes of the conventional cell. Valleys with a barrier of under 15 meV between them count as one.", "BoltzTraP2 interpolated the bands from 689 k-points that symmetry leaves distinct, and misses further points in and around the overlap by about 17 meV.", "If the real crystal has a gap, even HSE06 may leave it too narrow or closed, since the structure was relaxed without one, which can move the bonds that set it.", "The undoped values hang on the overlap, and the coefficient above all on the assumption that electrons and holes have the same relaxation time.", "The values without an axis are for grains of all orientations side by side. It can conduct under 5% as well along c as it does at best, so the coefficient there is of little use, and a few carriers of the other sign can set it.", "The highest power factor is sought among the dopings of 10¹⁷ to 10²¹ per cm³ that give the coefficient the carriers' own sign, and leave the Fermi level within 0.5 eV of the overlap. At 300, 600 and 900 K it is still rising at one of those limits. At 300, 600 and 900 K its coefficient is under 100 μV/K in size, so the carriers' own conduction of heat would leave a poor thermoelectric.", "The remaining notes are on the crystal's structure and ground state.", "The crystal's relaxation began in space group Cmme with 8 atoms in the primitive cell, and ended within 0.03 Å of the higher symmetry of space group P4/nmm.", "Another structure of this formula, one built by analogy in space group Pnma, lies 18 meV per atom below the crystal."]}, "run_times": {"this_property": ["r²SCAN+SOC single point with band energies, 4 runs (8 atoms, 384 k-points): from 14 s (bands at 40 k-points) to 30 s (bands at 264 k-points) on 16 vCPUs (AMD EPYC), summing to 1.7 min.", "BoltzTraP2, band interpolation and Boltzmann transport (8 atoms, 9 bands, 689 irreducible k-points): 20 s on 4 vCPUs (Intel Xeon).", "BoltzTraP2, band interpolation and search for valleys (8 atoms, 9 bands, 689 irreducible k-points): 18 s on 4 vCPUs (Intel Xeon).", "Together these used 29 vCPU-minutes."]}}